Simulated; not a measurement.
{"formula": "YbFe(PO4)2", "space_group": "C2/m", "property": "band gap", "method": {"name": "HSE06, without phonons or spin–orbit coupling", "program": "dft", "known_error": "In our tests on 44 magnetic insulators of 3d metals, HSE06 missed the measured gap, mostly an edge of absorption, by 0.7 eV on average, and was usually too wide."}, "notes": ["Whether the gap is direct is judged in the zone of the magnetic cell, which is twice as large as the crystal's primitive cell and folds its bands.", "Excitations within a partly filled d shell can absorb light far below this gap.", "HSE06 with spin–orbit coupling isn't set up here for magnets.", "Spin–orbit coupling, which is left out, splits a partly filled f shell, and may change this gap markedly.", "The remaining notes are on the crystal's structure and ground state.", "r²SCAN binds trivalent Yb too weakly, by about 0.6 eV for each Yb atom beyond its usual error, and divalent YbCl₂ by 0.4, in our tests against measurement. It also puts Yb's filled 4f levels too high, which narrows the gap of a compound of divalent Yb or closes it.", "r²SCAN+U can choose the wrong magnetic order, or give one to a crystal that really has none."], "caution": "The crystal's structure or ground state is in some doubt; see the notes after the results.", "values": {"band_gap_eV": 3.69, "gap_type": "indirect", "least_direct_gap_eV": 3.77, "band_gap_with_spin_orbit_eV": null, "sizes_of_the_largest_moments_within_atomic_spheres_μB": {"Fe": 4.04, "Yb": 0.98}}, "structure": {"cell": {"a": 7.916, "b": 5.279, "c": 6.79, "beta": 91.49}, "sites": [["Yb", "2a", 0, 0, 0], ["Fe", "2c", 0, 0, 0.5], ["P", "4i", 0.357, 0, 0.7341], ["O", "4i", 0.2386, 0, 0.5556], ["O", "4i", 0.2699, 0, 0.9312], ["O", "8j", 0.0297, 0.2581, 0.2714]], "relaxed_in": "r²SCAN+U (U = 2.5 eV on Fe)", "starting_structure": "a calculated one from the Alexandria database"}, "ground_state": {"method": "r²SCAN+U", "program": "dft", "energy_above_hull_meV_per_atom": 39, "band_gap_eV": 0.66, "magnetic_order": "antiferromagnetic"}, "notes_on_the_results": {"notes": ["The remaining notes are on the crystal's structure and ground state.", "In its magnetic order, a distortion strains the crystal by up to 0.4%, which is averaged out in the structure that is given.", "A further run with spin–orbit coupling ended with markedly other moments than the ground state's, which may or may not be the coupling's doing."]}, "run_times": {"this_property": ["HSE06 single point with band energies, with its SCF unconverged, 2 runs (24 atoms, 30 k-points, bands at 8 k-points, spin-polarised): 2.3 to 5.1 min each on 16 vCPUs (Intel Xeon).", "PBEsol+U single point, 2 runs (24 atoms, 12 k-points, spin-polarised): 54 to 67 s each on 4 vCPUs (Intel Xeon).", "PBEsol+U search for the lowest filling of the orbitals (24 atoms, 12 k-points, spin-polarised, light settings): 64 s on 4 vCPUs (Intel Xeon).", "HSE06 single point with band energies (24 atoms, 30 k-points, bands at 8 k-points, spin-polarised): 34 min on 16 vCPUs (Intel Xeon).", "Together these used 11 vCPU-hours."]}}